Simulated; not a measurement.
{"formula": "YScPtCu", "space_group": "Amm2", "property": "orbital make-up of the electronic states", "method": {"name": "r²SCAN, with Löwdin's projections of the states", "program": "our DFT code", "known_error": "In our tests on 61 crystals, our DFT code and VASP agreed within 0.05 eV on a centre and 1 point on a share nine times in ten, but another choice of orbitals often changes a share by 10 to 60% of itself, and typically moves a centre by 0.1 eV, or by 0.3 for an early metal's d and 0.7 for a metal's p."}, "notes": ["Our DFT code projects the states on free atoms' orbitals, made orthogonal by Löwdin's method, and our own script averages over energy, so counts and shares are approximate.", "A shell's centre is the mean energy of the middle 80% of its filled states, over all its element's atoms, and its marks are the means around their 10% and 90% points. Its count includes its share of the bonds, so a formally empty shell has one too.", "Energies are from the Fermi level, and states are counted down to −12 eV, or −17 for Y 4d and Sc 3d. A shell may have gaps between its marks, so its centre is a mean and needn't be a level. Weight in a distant band can pull a mark far out, and the centre too.", "Densities of states are of both spins, and are converged to about 5%, except beside narrow peaks and in dips. Those at the Fermi level are averaged over about 0.1 eV, so beside a steep edge they take in its tail.", "The rest of the states lies in shells that aren't named, such as most elements' outer s, or in no orbital, as between the atoms. Most metals' empty p shells aren't projected on, so their neighbours' counts and shares take in part of that weight.", "The d shells of Y and Sc are wide enough to take in part of the neighbours' states, so their weight in the filled states and at the Fermi level can be too high.", "These states are calculated without spin–orbit coupling, which would split Pt 5d."], "structure": {"cell": {"a": 4.266, "b": 3.624, "c": 10.371}, "sites": [["Y", "2a", 0, 0, 0], ["Sc", "2b", 0.5, 0, 0.2801], ["Pt", "2a", 0, 0, 0.7237], ["Cu", "2b", 0.5, 0, 0.5679]], "relaxed_in": "r²SCAN", "starting_structure": "a calculated one from the Alexandria database"}, "values": {"filled_shells": {"Y 4d": {"electrons_per_atom": 2.2, "centre_eV": -2.39, "lower_mark_eV": -4.8, "upper_mark_eV": -0.3}, "Sc 3d": {"electrons_per_atom": 1.7, "centre_eV": -2.07, "lower_mark_eV": -4.6, "upper_mark_eV": -0.2}, "Pt 5d": {"electrons_per_atom": 9.0, "centre_eV": -3.68, "lower_mark_eV": -4.6, "upper_mark_eV": -2.4}, "Cu 3d": {"electrons_per_atom": 9.7, "centre_eV": -3.34, "lower_mark_eV": -4.3, "upper_mark_eV": -2.7}}, "states_at_the_fermi_level_per_eV_per_atom": 0.64, "mean_states_per_eV_per_atom_in_ranges_from_the_fermi_level": {"−1.5 to 0 eV": 0.48, "−0.3 to 0 eV": 0.69, "0 to 0.3 eV": 0.76, "0 to 1.5 eV": 0.9}, "shares_at_the_fermi_level_percent": {"Y 4d": 33, "Sc 3d": 32, "Pt 5d": 4, "Cu 3d": 3, "the rest": 28}, "states_at_the_fermi_level_per_eV_per_atom_of_its_element": {"Y 4d": 0.86, "Sc 3d": 0.83, "Pt 5d": 0.093, "Cu 3d": 0.065}}, "ground_state": {"method": "r²SCAN", "program": "our DFT code", "energy_above_hull_meV_per_atom": 55, "magnetic_order": "none"}, "notes_on_the_results": {"notes": ["Within 1.5 eV of the Fermi level the density of states, per eV and atom and averaged over about 0.1 eV, is highest (1.21) at the upper end of that range. Within 1.5 eV of the Fermi level it is lowest (0.13) at the lower end of that range."]}, "run_times": {"this_property": ["Our DFT code, r²SCAN single point with density of states (4 atoms, 800 k-points, 5,776-point k-mesh for the density of states): 29 s on 16 vCPUs (AMD EPYC)."]}}